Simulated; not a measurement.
{"material": "amorphous SiO₂/largely crystalline HfO₂ with an oxide layer of 75% Cs and 25% Pb", "family": "dipole layers between amorphous silica and largely crystalline hafnia", "design": {"dopant": "Cs", "codopant": "Pb", "share": 25}, "added_cations_1e14_per_cm2": {"Cs": 5.44, "Pb": 1.81}, "method": "Learned potentials made this structure. NEP89 quenched the two films, and PET-MAD relaxed them, and then, with every mass set to 25 u, melted the middle of the stack at 5000 K, held it at 3200 K for 4.5 ps, cooled it to 1400 K in 9 ps and then to 100 K, and relaxed it. r²SCAN at 500 eV (PAW, Γ point, dipole correction) then relaxed it for up to 12 steps, towards 0.12 eV/Å. Atoms tagged 0 stayed where the potentials put them, and those tagged 2 moved as one body. The undoped stacks' and crystalline oxides' values were calculated beforehand in the DFT code, with the same PAW files. A threshold shift is the vacuum step of a blank, which is the same stack with a layer of HfO₂, less this stack's.", "check_against_measurements": "This method missed its check: for six elements, differences between mean shifts were 0.32 V off, where 0.25 was allowed and predicting no change gives 0.44. That supports a large change's direction, and not its size. The other quantities are unchecked. No measured shift was compared for Cs. No measured shift was compared for Pb.", "limits": "There is no silicon channel, gate metal or fixed charge, and the layer was put at the interface by hand. The potentials have no explicit long-range electrostatics. PET-MAD's energies favour large dipoles more than r²SCAN's do, so it probably exaggerates differences between layers. The slab's free faces can set its gap. The melt's height is fixed by an assumed volume for each oxide, which the added thickness mostly repeats.", "note": "This is one small glass. Its step scatters from glass to glass by 0.6 to 1.2 V, depending on the layer, so only the mean of many is a prediction. A state's shares are as the DFT code divides it among the atoms, and another division would give other shares.", "zero_of_the_shifts": "The blank only adds HfO₂ to HfO₂, which should shift nothing, yet its vacuum step lies 0.26 ± 0.05 V from that of the stack with no layer, for an unknown cause. So the zero of these shifts is unsure by about that much, and those from the blank were mostly more negative than the measured ones.", "threshold_shift_of_all_cells_V": {"mean": -2.036, "standard_error": 0.105, "cells": 127, "mean_from_the_stack_with_no_layer": -1.767}, "r2SCAN": {"vacuum_step_hafnia_less_silica_eV": 0.837, "slab_gap_eV": 2.778, "highest_filled_state_shares": {"O": 0.95, "Si": 0.0, "Hf": 0.05, "Cs": 0.0, "Pb": 0.0}, "lowest_empty_state_shares": {"O": 0.39, "Si": 0.07, "Hf": 0.02, "Cs": 0.29, "Pb": 0.23}, "threshold_shift_V": -2.008, "largest_force_left_eV_per_angstrom": 0.356, "dopants": {"Cs": {"effective_coordination_number": 5.15, "oxygen_bond_angstrom": 3.021, "share_of_its_oxygens_on_Si": 0.52, "share_of_its_oxygens_on_Hf": 0.48}, "Pb": {"effective_coordination_number": 3.15, "oxygen_bond_angstrom": 2.247, "share_of_its_oxygens_on_Si": 0.0, "share_of_its_oxygens_on_Hf": 1.0}}, "Si_O_Si_bridges": 48, "oxygens_on_one_Si": 1, "O_O_bonds": 0}, "structure_from_the_learned_potentials": {"cell_angstrom": [10.5, 10.5, 30.0], "elements": "O O O O O Si Si O O O O O O O Si O O Si O O O Si Si Si Si O O Si O O O Si O Si O O O O O O O Si O O O Si O Si O O Si Si O O Si O Si O O Si Si O O O Si O Si O O Si O Si Hf Hf Hf Hf Hf O O O O Hf O O Hf O Hf Hf Hf O O O O Hf O Hf O O O O O O O O O O O O O O O Hf Hf O Hf O Hf O O O Hf O Hf O O O O Hf O Hf O Hf Hf Hf O O O O O O O O O Hf O Cs O Pb O Cs Cs Pb Cs O O Cs Cs", "tags": "1110111100111110000111101000101100000110110110000100000100101100011000012121212121222121221112221112222122112112122122121111221111112122122122111111111111111", "positions_angstrom": [[3.063, 8.71, 12.508], [2.37, 7.566, 10.235], [2.189, 4.617, 9.918], [6.349, 4.383, 5.637], [6.564, 8.544, 9.541], [3.267, 7.342, 11.555], [1.948, 4.59, 11.5], [6.229, 5.346, 11.37], [3.03, 7.819, 5.99], [0.044, 4.913, 8.368], [10.429, 0.269, 9.894], [8.115, 3.672, 11.934], [9.025, 9.789, 11.903], [7.609, 7.491, 11.548], [2.622, 10.159, 11.855], [4.617, 9.996, 6.158], [5.6, 1.878, 5.644], [1.66, 4.864, 8.424], [2.139, 3.711, 7.392], [2.63, 5.935, 12.189], [2.767, 6.557, 17.304], [6.604, 3.814, 11.225], [2.467, 8.847, 9.248], [7.954, 4.515, 5.902], [6.338, 6.994, 10.541], [3.749, 8.804, 8.338], [10.024, 2.492, 7.323], [2.183, 3.877, 5.771], [6.574, 3.023, 9.797], [4.959, 3.397, 7.717], [1.113, 10.497, 12.329], [9.589, 3.25, 11.346], [3.728, 3.622, 5.341], [8.817, 10.15, 6.038], [9.662, 0.844, 5.306], [1.021, 2.878, 5.176], [1.15, 9.013, 8.336], [5.488, 2.887, 12.116], [6.501, 6.26, 9.067], [2.187, 6.271, 7.829], [0.35, 4.237, 11.8], [4.036, 2.321, 11.564], [5.723, 0.973, 8.116], [9.486, 8.385, 9.729], [2.672, 10.112, 10.254], [6.803, 7.678, 8.188], [1.872, 5.429, 5.362], [10.202, 9.527, 8.82], [5.679, 7.827, 7.019], [3.671, 0.871, 12.267], [5.149, 3.364, 6.089], [10.038, 2.383, 5.695], [9.385, 9.998, 7.539], [8.171, 4.303, 7.517], [5.798, 0.552, 6.534], [4.154, 2.174, 9.963], [9.48, 3.697, 8.265], [8.848, 3.365, 5.155], [9.855, 1.802, 12.005], [4.233, 8.568, 6.824], [9.106, 8.182, 11.319], [9.376, 3.137, 9.77], [7.244, 10.468, 6.154], [8.555, 5.945, 5.385], [9.135, 7.288, 6.104], [2.862, 3.346, 12.064], [5.378, 2.371, 8.879], [8.223, 7.359, 7.463], [0.26, 7.228, 6.282], [1.817, 6.752, 6.317], [8.934, 8.699, 5.303], [10.223, 0.304, 11.502], [0.942, 1.297, 24.408], [5.153, 4.822, 20.741], [3.536, 3.047, 23.324], [10.313, 8.33, 20.633], [8.784, 6.547, 23.3], [6.327, 7.774, 18.85], [2.42, 4.796, 23.028], [3.822, 8.38, 19.17], [7.665, 4.798, 23.016], [2.552, 2.994, 19.504], [4.907, 3.051, 24.797], [7.349, 10.041, 24.834], [6.201, 1.295, 24.42], [9.122, 10.047, 21.088], [3.537, 6.549, 23.321], [7.712, 3.127, 19.63], [8.782, 10.047, 23.299], [2.093, 3.044, 24.845], [9.0, 4.765, 19.178], [9.037, 6.5, 21.213], [3.158, 2.978, 17.345], [6.202, 4.797, 24.417], [10.151, 3.046, 24.775], [0.946, 4.794, 24.41], [3.705, 4.813, 19.364], [6.264, 10.066, 20.566], [6.348, 6.565, 21.08], [4.946, 1.303, 22.838], [4.947, 8.297, 22.837], [7.35, 6.547, 24.831], [2.092, 6.547, 24.837], [3.806, 10.026, 21.22], [7.666, 8.296, 23.013], [10.194, 1.3, 22.819], [1.326, 8.438, 19.109], [9.018, 3.077, 21.217], [10.194, 8.301, 22.82], [6.316, 3.011, 21.077], [3.78, 3.015, 21.161], [6.203, 8.294, 24.415], [4.765, 1.649, 17.288], [7.35, 3.048, 24.833], [0.945, 8.298, 24.408], [6.518, 4.796, 19.171], [3.535, 10.05, 23.32], [4.906, 10.05, 24.792], [4.305, 10.261, 16.861], [2.091, 10.047, 24.841], [2.453, 10.068, 19.691], [6.241, 1.882, 18.719], [5.254, 1.253, 20.726], [3.812, 1.23, 19.276], [10.152, 6.548, 24.775], [4.906, 6.548, 24.797], [1.028, 6.499, 20.775], [5.278, 8.322, 20.686], [3.795, 6.629, 21.126], [2.542, 6.593, 19.433], [1.026, 3.055, 20.856], [10.417, 4.774, 20.661], [8.783, 3.048, 23.3], [10.296, 1.261, 20.631], [2.418, 1.299, 23.025], [10.194, 4.795, 22.822], [1.316, 1.2, 19.113], [2.421, 8.3, 23.027], [4.944, 4.802, 22.838], [1.073, 10.061, 21.068], [10.15, 10.053, 24.774], [7.665, 1.296, 23.022], [9.141, 7.858, 19.065], [7.759, 6.473, 19.594], [9.082, 1.746, 19.047], [6.292, 10.31, 13.372], [5.825, 2.219, 15.775], [1.745, 4.702, 16.764], [4.845, 7.36, 11.256], [8.559, 2.78, 16.272], [7.843, 9.996, 18.0], [4.817, 8.034, 17.171], [8.824, 5.921, 13.804], [10.171, 7.423, 12.184], [1.267, 4.696, 18.895], [1.43, 9.122, 16.145], [4.721, 4.527, 14.582]]}, "structure_after_r2SCAN": {"cell_angstrom": [10.5, 10.5, 30.0], "elements": "O O O O O Si Si O O O O O O O Si O O Si O O O Si Si Si Si O O Si O O O Si O Si O O O O O O O Si O O O Si O Si O O Si Si O O Si O Si O O Si Si O O O Si O Si O O Si O Si Hf Hf Hf Hf Hf O O O O Hf O O Hf O Hf Hf Hf O O O O Hf O Hf O O O O O O O O O O O O O O O Hf Hf O Hf O Hf O O O Hf O Hf O O O O Hf O Hf O Hf Hf Hf O O O O O O O O O Hf O Cs O Pb O Cs Cs Pb Cs O O Cs Cs", "tags": "1110111100111110000111101000101100000110110110000100000100101100011000012121212121222121221112221112222122112112122122121111221111112122122122111111111111111", "positions_angstrom": [[3.079, 8.703, 12.445], [2.354, 7.565, 10.209], [2.188, 4.615, 9.91], [6.349, 4.383, 5.637], [6.588, 8.553, 9.524], [3.271, 7.322, 11.514], [1.934, 4.592, 11.496], [6.286, 5.339, 11.323], [3.03, 7.819, 5.99], [0.044, 4.913, 8.368], [10.409, 0.28, 9.868], [8.113, 3.646, 11.945], [9.086, 9.748, 11.908], [7.641, 7.456, 11.49], [2.636, 10.169, 11.838], [4.617, 9.996, 6.158], [5.6, 1.878, 5.644], [1.66, 4.864, 8.424], [2.139, 3.711, 7.392], [2.583, 5.954, 12.161], [2.994, 5.461, 16.095], [6.595, 3.792, 11.244], [2.465, 8.855, 9.245], [7.954, 4.515, 5.902], [6.354, 6.925, 10.532], [3.749, 8.804, 8.338], [10.024, 2.492, 7.323], [2.183, 3.877, 5.771], [6.578, 3.006, 9.805], [4.959, 3.397, 7.717], [1.116, 10.473, 12.306], [9.582, 3.246, 11.337], [3.728, 3.622, 5.341], [8.817, 10.15, 6.038], [9.662, 0.844, 5.306], [1.021, 2.878, 5.176], [1.15, 9.013, 8.336], [5.466, 2.926, 12.122], [6.491, 6.259, 9.028], [2.187, 6.271, 7.829], [0.328, 4.245, 11.779], [4.027, 2.343, 11.585], [5.723, 0.973, 8.116], [9.554, 8.36, 9.756], [2.669, 10.129, 10.234], [6.803, 7.678, 8.188], [1.872, 5.429, 5.362], [10.202, 9.527, 8.82], [5.679, 7.827, 7.019], [3.642, 0.893, 12.262], [5.149, 3.364, 6.089], [10.038, 2.383, 5.695], [9.385, 9.998, 7.539], [8.171, 4.303, 7.517], [5.798, 0.552, 6.534], [4.154, 2.175, 9.974], [9.48, 3.697, 8.265], [8.848, 3.365, 5.155], [9.869, 1.794, 11.982], [4.233, 8.568, 6.824], [9.148, 8.134, 11.344], [9.363, 3.138, 9.762], [7.244, 10.468, 6.154], [8.555, 5.945, 5.385], [9.135, 7.288, 6.104], [2.823, 3.34, 12.039], [5.374, 2.372, 8.893], [8.223, 7.359, 7.463], [0.26, 7.228, 6.282], [1.817, 6.752, 6.317], [8.934, 8.699, 5.303], [10.238, 0.297, 11.476], [1.242, 0.238, 23.182], [5.458, 3.76, 19.526], [3.837, 1.988, 22.097], [10.592, 7.266, 19.401], [9.085, 5.488, 22.074], [6.602, 6.666, 17.556], [2.72, 3.737, 21.801], [4.108, 7.35, 17.926], [7.965, 3.739, 21.789], [2.84, 1.94, 18.305], [5.208, 1.992, 23.57], [7.65, 8.982, 23.607], [6.502, 0.237, 23.193], [9.414, 8.974, 19.834], [3.838, 5.49, 22.094], [8.02, 2.067, 18.425], [9.083, 8.988, 22.073], [2.394, 1.986, 23.618], [9.303, 3.708, 17.947], [9.334, 5.463, 19.971], [3.46, 1.934, 16.15], [6.502, 3.738, 23.19], [10.452, 1.988, 23.549], [1.246, 3.736, 23.184], [4.05, 3.766, 18.093], [6.551, 8.979, 19.324], [6.651, 5.502, 19.832], [5.247, 0.244, 21.612], [5.247, 7.238, 21.61], [7.651, 5.488, 23.605], [2.392, 5.488, 23.611], [4.104, 8.95, 19.996], [7.966, 7.238, 21.786], [10.494, 0.242, 21.592], [1.614, 7.377, 17.906], [9.327, 2.022, 19.986], [10.495, 7.242, 21.594], [6.632, 1.987, 19.879], [4.087, 1.977, 19.925], [6.504, 7.236, 23.189], [5.076, 0.616, 16.166], [7.65, 1.989, 23.607], [1.246, 7.239, 23.181], [6.819, 3.722, 17.892], [3.835, 8.991, 22.093], [5.206, 8.991, 23.565], [4.721, 9.307, 15.534], [2.391, 8.989, 23.614], [2.731, 9.01, 18.499], [6.522, 0.795, 17.62], [5.564, 0.19, 19.525], [4.102, 0.156, 18.069], [10.453, 5.489, 23.548], [5.206, 5.49, 23.57], [1.327, 5.438, 19.551], [5.565, 7.253, 19.458], [4.093, 5.568, 19.887], [2.823, 5.527, 18.214], [1.333, 1.99, 19.656], [10.723, 3.71, 19.446], [9.083, 1.989, 22.074], [10.596, 0.196, 19.419], [2.719, 0.24, 21.799], [10.494, 3.736, 21.596], [1.611, 0.147, 17.91], [2.721, 7.242, 21.8], [5.245, 3.743, 21.611], [1.364, 8.995, 19.871], [10.45, 8.994, 23.547], [7.966, 0.238, 21.796], [9.445, 6.766, 17.775], [8.065, 5.413, 18.358], [9.38, 0.68, 17.833], [6.214, 9.959, 12.701], [6.326, 1.209, 14.83], [1.981, 3.628, 15.542], [4.842, 7.319, 11.181], [9.168, 1.55, 15.039], [8.1, 8.964, 16.818], [5.031, 7.146, 15.918], [8.565, 5.845, 13.938], [10.137, 7.347, 12.282], [1.574, 3.627, 17.712], [1.392, 7.93, 14.98], [5.596, 3.818, 15.277]]}, "run_times": ["melt and quench of 2 cells with the learned potential PET-MAD, 64 runs (157 atoms): 2,016 to 4,639 s each on 4 vCPUs (AMD EPYC, Intel Xeon).", "r²SCAN relaxation, 127 runs (157 atoms): 111 to 1,214 s each on 16 vCPUs (AMD EPYC, Intel Xeon).", "HSE06 single point, 4 runs (157 atoms): 427 to 659 s each on 16 vCPUs (AMD EPYC)."]}